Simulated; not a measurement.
{"formula": "MgAuZn2", "space_group": "I-4m2", "property": "plasma frequency and Fermi velocity", "method": {"name": "r²SCAN", "program": "The DFT code and BoltzTraP2 26.3.1", "known_error": "In our tests on 28 metals, its plasma frequencies missed the measured ones by 13% in the median and were mostly too high, most of all in the magnets Fe and FeSn, at 1.7 and 2.6 times the measured."}, "notes": ["BoltzTraP2 interpolated the bands from 725 irreducible k-points. The sums over the Fermi surface are at 300 K, without spin–orbit coupling. The plasma frequency is Drude's, unscreened. All electrons are taken to have one mean free path λ, which isn't calculated. Correlations that make electrons heavier are left out."], "structure": {"cell": {"a": 4.091, "c": 7.595}, "sites": [["Mg", "2a", 0, 0, 0], ["Au", "2c", 0, 0.5, 0.25], ["Zn", "2b", 0, 0, 0.5], ["Zn", "2d", 0, 0.5, 0.75]], "relaxed_in": "r²SCAN", "starting_structure": "a calculated one from the Alexandria database"}, "values": {"plasma_frequency_eV": 7.65, "rms_fermi_velocity_1e5_m_per_s": 12.6, "resistivity_times_mean_free_path_1e-16_ohm_m2": 10.9, "lowest_plasma_frequency_eV": 6.87, "highest_plasma_frequency_eV": 8.02, "resistivity_times_mean_free_path_along_best_axis_1e-16_ohm_m2": 10.3, "resistivity_times_mean_free_path_along_worst_axis_1e-16_ohm_m2": 12.2}, "ground_state": {"method": "r²SCAN", "program": "dft", "energy_above_hull_meV_per_atom": 60, "magnetic_order": "none"}, "notes_on_the_results": {"notes": ["The plasma frequency is 8.02 eV in the ab plane and 6.87 along c, with a root mean square of 7.65. On their own k-mesh, these sums have 0.23 states per eV and atom at the Fermi level.", "The resistivity times λ is 10.3 × 10⁻¹⁶ Ω m² in the ab plane and 12.2 along c, with a harmonic mean of 10.9."]}, "run_times": {"this_property": ["r²SCAN single point with band energies, 5 runs (4 atoms, 800 k-points): from 5 s (bands at 114 k-points) to 28 s (bands at 725 k-points) on 4 vCPUs, summing to 86 s.", "BoltzTraP2, band interpolation and Boltzmann transport, 3 runs (4 atoms, 4 bands): from 6 s (114 irreducible k-points) to 10 s (725 irreducible k-points) on 4 vCPUs (AMD EPYC), summing to 23 s.", "Together these used 7.3 vCPU-minutes."]}}